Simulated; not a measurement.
{"formula": "Ca2MnSe3", "space_group": "Cmcm", "property": "band gap and magnetic moments under pressure", "method": {"name": "r²SCAN+rVV10, from cells of slightly less and more volume with the shape and atoms relaxed, at 0 K", "program": "dft", "known_error": "In our tests of r²SCAN on nine mostly stiff crystals without moments, the gap's dE/d ln V was on average 1.0 eV from the measured one and its dE/dP 7 meV per GPa, though a soft crystal's error per GPa can be many times that, and those tests say nothing of a magnet's slopes."}, "notes": ["The remaining notes are on the crystal's structure and ground state.", "Without a U, the gap in r²SCAN+rVV10 of a compound with moments on an open d shell can be several times too narrow.", "r²SCAN+rVV10 can choose the wrong magnetic order, or give one to a crystal that really has none."], "caution": "Some of these results are doubtful; see the notes after them.", "values": {"gap_slope_with_pressure_meV_per_GPa": -53.5, "gap_slope_with_log_volume_eV": 1.9, "least_direct_gap_slope_with_log_volume_eV": 1.52, "log_moment_slope_with_log_volume": 0.08, "hydrostatic_bulk_modulus_GPa": 35.4}, "structure": {"cell": {"a": 4.049, "b": 13.25, "c": 11.172}, "sites": [["Ca", "4a", 0, 0, 0], ["Ca", "4c", 0, 0.238, 0.25], ["Mn", "4c", 0, 0.5219, 0.25], ["Se", "4c", 0, 0.9088, 0.25], ["Se", "8f", 0, 0.3571, 0.5812]], "relaxed_in": "r²SCAN+rVV10", "starting_structure": "a calculated one from the Open Quantum Materials Database"}, "ground_state": {"method": "r²SCAN+rVV10", "program": "dft", "energy_above_hull_meV_per_atom": 108, "band_gap_eV": 1.86, "magnetic_order": "antiferromagnetic"}, "notes_on_the_results": {"notes": ["With 2% less and more volume (steps of 0.02 in ln V), and the shape and atoms relaxed, in the same magnetic order, the pressure changes by +0.75 and −0.67 GPa, which is a bulk modulus of 35.4 GPa. Each 1% of volume changes a by 0.17%, b by 0.28% and c by 0.55%.", "The r²SCAN+rVV10 gap changes by −39 meV when squeezed and by +37 meV when stretched, so dE/d ln V is 1.90 eV and dE/dP is −53.5 meV per GPa.", "The least direct gap changes by −31 meV when squeezed and by +30 meV when stretched, so its dE/d ln V is 1.52 eV and its dE/dP is −42.8 meV per GPa.", "The integral of the spin density's size, which is 0.81 μB per atom, changes by −0.16% when squeezed and by +0.15% when stretched, so d ln m/d ln V is 0.08.", "In this method a strain lowers the structure's energy, so it is mechanically unstable, and these results are for it with its symmetry kept.", "The remaining notes are on the crystal's structure and ground state.", "Another structure of this formula, one built by analogy with a form of Ba₂MnSe₃, in space group Pnma, lies 11 meV per atom below the crystal."]}, "run_times": {"this_property": ["r²SCAN+rVV10 relaxation in a fixed cell, 7 runs (24 atoms, 72 k-points, spin-polarised): from 60 s (1 step) to 3.5 min (3 steps) on 16 vCPUs, summing to 16 min.", "r²SCAN+rVV10 single point with band energies, 3 runs (24 atoms, 72 k-points, bands at 30 k-points, spin-polarised): 35 to 87 s each on 16 vCPUs, summing to 3.0 min.", "Together these used 5.0 vCPU-hours."]}}